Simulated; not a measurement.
{"formula": "CaMg3Sn2", "space_group": "C2/m", "property": "Mössbauer parameters", "of": {"nucleus": "119Sn"}, "method": {"name": "r²SCAN", "program": "dft", "known_error": "In our tests its isomer shifts missed 27 measured ones by 0.12 mm/s on average, and its splittings were typically a quarter off, and too large for tin(II)."}, "notes": ["The parameters are for atoms at rest. Velocities are for the γ ray of 23.87 keV. The splitting has the sign of eQVzz, for the excited level's tabulated quadrupole moment Q of −132 mb (Stone, IAEA, INDC(NDS)-0833, 2021). A site's number counts its element's sites in the structure's order.", "The isomer shift is against CaSnO₃ or SnO₂, from the density at the nucleus by a straight line that is fitted to the measured shifts of 27 sites. How well it ranks similar crystals hasn't been tested.", "Spin–orbit coupling is left out, which can move the gradients at and beside Sn. In our tests it moved some heavy elements' by next to nothing, and Bi's in Bi₂Se₃ by over half."], "structure": {"cell": {"a": 18.779, "b": 4.509, "c": 11.457, "beta": 104.35}, "sites": [["Ca", "2a", 0, 0, 0], ["Ca", "4i", 0.1516, 0, 0.7003], ["Mg", "2d", 0, 0.5, 0.5], ["Mg", "4i", 0.0413, 0, 0.3467], ["Mg", "4i", 0.2125, 0, 0.3899], ["Mg", "4i", 0.3222, 0, 0.027], ["Mg", "4i", 0.3798, 0, 0.7907], ["Sn", "4i", 0.1974, 0, 0.1365], ["Sn", "4i", 0.3575, 0, 0.5263], ["Sn", "4i", 0.4622, 0, 0.2041]], "relaxed_in": "r²SCAN", "starting_structure": "a calculated one from the Alexandria database"}, "values": {"sites": {"Sn1": {"isomer_shift_mm_per_s": 1.85, "quadrupole_splitting_mm_per_s": -0.36, "Vzz_1e21_V_per_m2": 4.23, "asymmetry": 0.48, "Vzz_axis": "at 74° to its shortest bond (to Mg)"}, "Sn2": {"isomer_shift_mm_per_s": 1.93, "quadrupole_splitting_mm_per_s": 0.17, "Vzz_1e21_V_per_m2": -1.92, "asymmetry": 0.58, "Vzz_axis": "at 60° to its shortest bond (to Mg)"}, "Sn3": {"isomer_shift_mm_per_s": 1.97, "quadrupole_splitting_mm_per_s": 0.27, "Vzz_1e21_V_per_m2": -3.23, "asymmetry": 0.39, "Vzz_axis": "towards a neighbouring Mg"}}, "mean_isomer_shift_mm_per_s": 1.91}, "ground_state": {"method": "r²SCAN", "program": "dft", "energy_above_hull_meV_per_atom": 89, "magnetic_order": "none"}, "notes_on_the_results": {"notes": ["At Sn2, a coarser mesh of k-points changes the quadrupole splitting by 0.02 mm/s.", "At Sn3, a coarser mesh of k-points changes the quadrupole splitting by 0.03 mm/s.", "By Löwdin's projections, Sn1's valence shell holds 1.67 s and 4.32 p electrons, of which the p orbital along the axis of Vzz holds 1.41 electrons, and the two across it 1.46 each on average; Sn2's valence shell holds 1.68 s and 4.25 p electrons, of which the p orbital along the axis of Vzz holds 1.43 electrons, and the two across it 1.41 each on average; Sn3's valence shell holds 1.65 s and 3.97 p electrons, of which the p orbital along the axis of Vzz holds 1.36 electrons, and the two across it 1.30 each on average. These counts move charge from anions to cations, so they compare only between sites with like neighbours, and to about 0.03 electron. In our tests an imbalance of under 0.2 electron followed the gradient poorly. In a few test crystals an s electron was worth about +3.6 mm/s of shift, and a p electron −0.4."]}, "run_times": {"this_property": ["r²SCAN single point with electric field gradients, 2 runs (18 atoms): 13 s (240 k-points) and 23 s (480 k-points) on 16 vCPUs (AMD EPYC).", "r²SCAN single point (18 atoms, 240 k-points): 21 s on 16 vCPUs (AMD EPYC).", "Together these used 15 vCPU-minutes."]}}